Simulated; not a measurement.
{"formula": "CsNa2I3", "space_group": "Immm", "property": "band gap", "method": {"name": "HSE06, without phonons or spin–orbit coupling, but for the values that name the coupling", "program": "dft"}, "notes": ["The change that spin–orbit coupling makes to the gap is from HSE06 made self-consistent with it."], "structure": {"cell": {"a": 4.824, "b": 6.341, "c": 16.285}, "sites": [["Cs", "2a", 0, 0, 0], ["Na", "4i", 0, 0, 0.3111], ["I", "2c", 0.5, 0.5, 0], ["I", "4j", 0.5, 0, 0.1909]], "relaxed_in": "r²SCAN+rVV10", "starting_structure": "a calculated one, made by putting other elements into a structure from the Materials Project or the Crystallography Open Database and relaxing it with the learned potential PET-OMat"}, "values": {"band_gap_eV": 4.6, "gap_type": "direct", "valence_top_at": "Γ", "conduction_bottom_at": "Γ", "least_direct_gap_eV": 4.6, "band_gap_with_spin_orbit_eV": 4.32, "least_direct_gap_with_spin_orbit_eV": 4.32}, "ground_state": {"method": "r²SCAN+rVV10", "program": "dft", "energy_above_hull_meV_per_atom": 37, "band_gap_eV": 4.13, "band_gap_with_spin_orbit_eV": 3.89, "magnetic_order": "none"}, "notes_on_the_results": {"on_the_method": {"known_error": "In our tests on ten ionic halides to which it gave 4 to 6 eV, HSE06 was 1.1 to 2.6 eV narrower than the measured band gap."}}, "run_times": {"this_property": ["HSE06 single point with band energies (6 atoms, 32 k-points, bands at 4 k-points): 12 s on 16 vCPUs (Intel Xeon 6975P-C).", "HSE06 single point (6 atoms, 15 k-points): 13 s on 16 vCPUs (Intel Xeon).", "HSE06+SOC single point (6 atoms, 15 k-points): 36 s on 16 vCPUs (Intel Xeon).", "Together these used 16 vCPU-minutes."]}}